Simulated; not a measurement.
{"formula": "Cd2TeSe", "space_group": "P-4m2", "property": "core-level binding energy in X-ray photoemission", "of": {"line": "Cd 3d5/2"}, "method": {"name": "HSE06 without the valence electrons' spin–orbit coupling, with a core electron taken out of one atom in a supercell of 32 atoms, and the valence electrons relaxed (ΔSCF)", "program": "dft", "known_error": "In our tests without moments, this calculation in HSE06 put 15 measured lines of elements past Ti too low by 0.4 to 2.8 eV, so only differences between one element's crystals should be set against measurements."}, "notes": ["The hole leaves the supercell charged. The DFT code adds 0.29 eV for its periodic images, with the electrons' permittivity of 7.1 that it gives in r²SCAN.", "Counted from the valence band's top, an energy tells as much of that top as of the atom's charge, and a spectrum that is counted from the Fermi level would lie higher.", "If the valence band's top is mainly of the p states of Te, spin–orbit coupling would raise it, and the energy with it, by tenths of an eV.", "The energies are the calculation's own, with no measured line to set their scale. In the supercell, the DFT code's search for a lower state of the electrons was off. Satellites, vibrations and surfaces are left out.", "The remaining notes are on the crystal's structure and ground state.", "Without spin–orbit coupling, a narrow gap in r²SCAN+rVV10 of a compound of Sb, Te, Hg or Tl can be too wide as well as too narrow.", "With spin–orbit coupling a gap in r²SCAN+rVV10 is usually too narrow, so it needn't be nearer the real one than the gap without."], "structure": {"cell": {"a": 4.47, "c": 6.284}, "sites": [["Cd", "2g", 0, 0.5, 0.2679], ["Te", "1a", 0, 0, 0], ["Se", "1c", 0.5, 0.5, 0.5]], "relaxed_in": "r²SCAN+rVV10", "starting_structure": "a calculated one from the Materials Project"}, "values": {"binding_energy_from_the_valence_band_top_eV": 402.03, "counted_from": "the valence band's top"}, "ground_state": {"method": "r²SCAN+rVV10", "program": "dft", "energy_above_hull_meV_per_atom": 15, "magnetic_order": "none"}, "notes_on_the_results": {"notes": ["The same calculation in plain r²SCAN gives 404.56 eV. Part of that difference is the core's own, and alike in all of the element's crystals."]}, "run_times": {"this_property": ["HSE06 single point (4 atoms, 64 k-points): 14 s on 16 vCPUs (AMD EPYC).", "r²SCAN DFPT permittivity and Born charges with their ground state (4 atoms, 256 k-points, 864-point k-mesh for the density and further k-points of its own for the field's response): 53 s on 4 vCPUs (AMD EPYC).", "pydefect, image-charge correction: 2 s on 4 vCPUs (AMD EPYC).", "HSE06 ΔSCF core-level binding energy from a ground state and a spin-polarised core-hole run (32 atoms, 2×2×2 k-mesh): 20 min on 32 vCPUs (AMD EPYC).", "r²SCAN+rVV10 single point (4 atoms, 64 k-points): 6 s on 4 vCPUs (AMD EPYC).", "r²SCAN single point (4 atoms, 64 k-points): 7 s on 4 vCPUs (AMD EPYC).", "r²SCAN ΔSCF core-level binding energy from a ground state and a spin-polarised core-hole run (32 atoms, 2×2×2 k-mesh): 55 s on 16 vCPUs (AMD EPYC).", "Together these used 11 vCPU-hours."]}}